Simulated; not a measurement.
{"formula": "BiCuPdSe3", "space_group": "P2_12_12_1", "property": "band gap", "method": {"name": "HSE06, without phonons or spin–orbit coupling, but for the values that name the coupling", "program": "dft", "known_error": "In our tests on nine compounds of Pd, Pt or Ir without moments, none an oxide, fluoride or chloride, HSE06 missed the measured gap by 0.3 eV on average, either way."}, "notes": ["HSE06's band edges were sought on its k-mesh, at points where the ground state's bands lie at or near their edges, and where its own levels pointed to a narrower gap. So a place that symmetry doesn't fix is usually taken from those bands, and is only rough.", "The change that spin–orbit coupling makes to the gap is from HSE06 made self-consistent with it.", "Coordinates of k are in the reciprocal axes of the conventional cell."], "caution": "The crystal's structure or ground state is in some doubt; see the notes after the results.", "values": {"band_gap_eV": 1.0, "gap_type": "indirect", "valence_top_at": "near k = (0.45, 0.22, 0)", "conduction_bottom_at": "near k = (0.32, 0, 0)", "least_direct_gap_eV": 1.07, "least_direct_gap_at": "near k = (0.33, 0, 0)", "band_gap_with_spin_orbit_eV": 0.83, "gap_type_with_spin_orbit": "indirect, but nearly direct", "least_direct_gap_with_spin_orbit_eV": 0.85}, "structure": {"cell": {"a": 5.125, "b": 8.054, "c": 13.437}, "sites": [["Bi", "4a", 0.0879, 0.1216, 0.1326], ["Cu", "4a", 0.0301, 0.1147, 0.4393], ["Pd", "4a", 0.0068, 0.6342, 0.7503], ["Se", "4a", 0.2284, 0.1331, 0.9124], ["Se", "4a", 0.2331, 0.6331, 0.9142], ["Se", "4a", 0.2463, 0.3822, 0.7026]], "relaxed_in": "r²SCAN", "starting_structure": "a measured one from the Crystallography Open Database"}, "ground_state": {"method": "r²SCAN", "program": "dft", "energy_above_hull_meV_per_atom": 0, "band_gap_eV": 0.48, "band_gap_with_spin_orbit_eV": 0.39, "magnetic_order": "none"}, "notes_on_the_results": {"notes": ["At their nearest, the two edges' k-points lie 0.23 Å⁻¹ apart.", "The coupling changes the ground state's gap, and its direct gaps on average, by so little that the bands are taken not to be inverted by it.", "The remaining notes are on the crystal's structure and ground state.", "The ground state's band edges weren't searched for again with spin–orbit coupling, so its gap with that may be too wide."]}, "run_times": {"this_property": ["HSE06 single point with band energies, 2 runs (24 atoms): 2.5 min (18 k-points, bands at 13 k-points) and 3.5 min (30 k-points, bands at 14 k-points) on 32 vCPUs (AMD EPYC).", "HSE06 single point with band energies (24 atoms, 8 k-points, bands at 12 k-points): 3.1 min on 16 vCPUs (AMD EPYC).", "HSE06+SOC single point with band energies (24 atoms, 18 k-points, bands at 3 k-points): 49 min on 16 vCPUs (Intel Xeon).", "Together these used 17 vCPU-hours."]}}